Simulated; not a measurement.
{"formula": "Hf3Ni4Sb4", "space_group": "I-42m", "property": "Mössbauer parameters", "of": {"nucleus": "121Sb"}, "method": {"name": "r²SCAN", "program": "dft", "known_error": "In our tests its isomer shifts missed 16 measured ones by 0.5 mm/s on average, and its quadrupole couplings missed 83 measured ones of various elements, three of them Sb's, by 10% in the median."}, "notes": ["The parameters are for atoms at rest. Velocities are for the γ ray of 37.13 keV. The coupling is eQVzz, for the ground level's tabulated quadrupole moment Q of −543 mb (Stone, IAEA, INDC(NDS)-0833, 2021). A site's number counts its element's sites in the structure's order.", "The isomer shift is against InSb, from the density at the nucleus by a straight line that is fitted to the measured shifts of 16 sites. In our tests that line put InSb itself at +0.47 mm/s, and not at zero. How well it ranks similar crystals hasn't been tested.", "Spin–orbit coupling is left out, which can move the gradients at and beside Hf and Sb. In our tests it moved some heavy elements' by next to nothing, and Bi's in Bi₂Se₃ by over half."], "caution": "The crystal's structure or ground state is in some doubt; see the notes after the results.", "values": {"sites": {"Sb1": {"isomer_shift_mm_per_s": 2.3, "quadrupole_coupling_mm_per_s": -2.26, "Vzz_1e21_V_per_m2": 5.15, "asymmetry": 0.32, "Vzz_axis": "at right angles to c"}, "Sb2": {"isomer_shift_mm_per_s": 2.43, "quadrupole_coupling_mm_per_s": 3.48, "Vzz_1e21_V_per_m2": -7.95, "asymmetry": 0.13, "Vzz_axis": "at right angles to c"}}, "mean_isomer_shift_mm_per_s": 2.37}, "structure": {"cell": {"a": 6.04, "c": 11.932}, "sites": [["Hf", "2a", 0, 0, 0], ["Hf", "4d", 0, 0.5, 0.25], ["Ni", "8i", 0.2393, 0.2393, 0.1292], ["Sb", "4c", 0, 0.5, 0], ["Sb", "4e", 0, 0, 0.2627]], "relaxed_in": "r²SCAN", "starting_structure": "a calculated one from the Open Quantum Materials Database"}, "ground_state": {"method": "r²SCAN", "program": "dft", "energy_above_hull_meV_per_atom": 0, "magnetic_order": "none"}, "notes_on_the_results": {"notes": ["By Löwdin's projections, Sb1's valence shell holds 1.54 s and 3.80 p electrons, of which the p orbital along the axis of Vzz holds 1.26 electrons, and the two across it 1.27 each on average; Sb2's valence shell holds 1.52 s and 3.73 p electrons, of which the p orbital along the axis of Vzz holds 1.29 electrons, and the two across it 1.22 each on average. These counts move charge from anions to cations, so they compare only between sites with like neighbours, and to about 0.03 electron. In our tests an imbalance of under 0.2 electron followed the gradient poorly. In a few test crystals an s electron was worth about −19 mm/s of shift, and a p electron +1.", "The remaining notes are on the crystal's structure and ground state.", "Without spin–orbit coupling, a narrow gap in r²SCAN of a compound of Sb, Te, Hg or Tl can be too wide as well as too narrow."]}, "run_times": {"this_property": ["r²SCAN single point with electric field gradients (11 atoms, 200 k-points): 29 s on 4 vCPUs (AMD EPYC).", "r²SCAN single point (11 atoms, 200 k-points): 36 s on 4 vCPUs (AMD EPYC).", "Together these used 4.3 vCPU-minutes."]}}